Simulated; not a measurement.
{"formula": "La3UZr2N6", "space_group": "C2/m", "property": "relaxed structure and formation energy", "method": {"name": "r²SCAN", "program": "dft", "known_error": "On compounds of Pa to Cm in our tests, with or without rVV10, it missed over 50 measured formation enthalpies by 0.07 to 0.08 eV per atom and 147 volumes by 2.2% on average. Its competing phases and elements may have used any of our builds. Put on one zero, their energies agreed within 0.13 meV per atom in nine of ten, but about one magnetic run in fifty ended in another state."}, "notes": ["A learned potential took the relaxation's first steps, and DFT finished it. No distortion of lower symmetry was looked for, except any that an order of spins or orbitals brings, so the crystal may be unstable against one.", "The values with spin–orbit coupling rest on a further run, with no atom moved and the spins started along c. All the others leave it out. With Pa to Cm we haven't tested the coupling's effect on the formation energy against measurement, and it can differ much between functionals and between programs.", "The hull is built from a list of measured and predicted phases of these elements, in the same method. Most of those were relaxed by a learned potential and then loosely by DFT, which in a few left the potential's cell as it was.", "In our tests the cohesive energies of 22 transition metals missed by 0.4 eV per atom on average, and a compound carries its elements' errors in proportion.", "In our tests the cohesive energies of Th to Cm missed by up to 1 eV per atom.", "The states at the Fermi level are averaged over about 0.1 eV.", "A label such as La1 counts that element's sites, in the structure's order.", "Our list of phases has no other structure of this formula, so none was compared.", "A partly filled 5f shell has several states in r²SCAN, and a calculation can end in one that is up to 0.1 eV per atom above the lowest, with another gap and another ranking of the magnetic orders. In our tests, r²SCAN's volumes for metals with moments on uranium ran from 4% too small to 7% too large. In our tests against measurement, r²SCAN bound U₂N₃ too strongly, by 0.12 to 0.15 eV per atom, though it had UN's formation energy right.", "The moments on uranium are the spins alone, without the orbital moment, which opposes the spin and is usually as large or larger. The real moments on uranium, and their order, may be quite different, and in many such metals they vanish.", "Uranium has no stable isotope, so this crystal is radioactive.", "DFT can miss strong correlation in the 5f bands of uranium, so the real states at the Fermi level may be quite different.", "r²SCAN can give a metal moments that are too large, or that the real one lacks, and can choose the wrong order."], "values": {"formation_energy_eV_per_atom": -1.729, "energy_above_hull_meV_per_atom": 0, "cohesive_energy_eV_per_atom": 6.51, "band_gap_eV": 0.0, "states_at_fermi_level_per_eV_per_atom": 0.31, "unenhanced_sommerfeld_coefficient_mJ_per_K2_per_mol_of_atoms": 0.74, "density_g_per_cm3": 8.46, "volume_Å3_per_atom": 15.08, "magnetic_order": "antiferromagnetic", "kind_of_order_is_decided_in_this_method": true, "net_moment_μB_per_formula_unit": 0.0, "formation_energy_with_spin_orbit_eV_per_atom": -1.743, "band_gap_with_spin_orbit_eV": 0.0, "states_at_fermi_level_with_spin_orbit_per_eV_per_atom": 0.32, "dimensions_of_bonding": 3, "is_polar": false, "nearest_neighbours_Å": {"U–N": 2.29, "Zr–N": 2.31, "La–N": 2.65}, "neighbours": {"La1": "6 N (4 at 2.66 and 2 at 2.67 Å), 6 La (2 at 3.40 and 4 at 3.44 Å), 4 Zr at 3.56 Å and 2 U at 3.57 Å [LaN₆ octahedron, angles 80 to 100°]", "La2": "6 N (4 at 2.65 and 2 at 2.68 Å), 6 La (3 at 3.40, 2 at 3.44 and 1 at 3.48 Å), 4 Zr (2 at 3.55 and 2 at 3.57 Å) and 2 U at 3.58 Å [LaN₆ octahedron, angles 79 to 101°]", "U": "6 N (2 at 2.29 and 4 at 2.30 Å), 6 Zr (4 at 3.42 and 2 at 3.43 Å) and 6 La (2 at 3.57 and 4 at 3.58 Å) [UN₆ octahedron, angles 84 to 96°]", "Zr": "6 N at 2.31 Å, 3 Zr (1 at 3.42 and 2 at 3.43 Å), 3 U (2 at 3.42 and 1 at 3.43 Å) and 6 La (2 at 3.55, 2 at 3.56 and 2 at 3.57 Å) [ZrN₆ octahedron, angles 83 to 96°]", "N1": "1 U at 2.29 Å, 2 Zr at 2.31 Å and 3 La (1 at 2.67 and 2 at 2.68 Å)", "N2": "1 U at 2.30 Å, 2 Zr at 2.31 Å and 3 La (2 at 2.65 and 1 at 2.66 Å)"}, "lowest_mixture_of_other_formulas": [{"formula": "La5UN6", "space_group": "C2/m", "share_of_atoms": 0.6, "formation_energy_eV_per_atom": -1.599, "structure_is_from": "OQMD"}, {"formula": "ZrN", "space_group": "P6_3/mmc", "share_of_atoms": 0.267, "formation_energy_eV_per_atom": -1.953, "structure_is_from": "our own calculations"}, {"formula": "UZrN2", "space_group": "R-3m", "share_of_atoms": 0.133, "formation_energy_eV_per_atom": -1.786, "structure_is_from": "the Materials Project"}], "energy_above_that_mixture_meV_per_atom": -10}, "structure": {"cell": {"a": 5.934, "b": 10.279, "c": 6.25, "beta": 108.35}, "sites": [["La", "2a", 0, 0, 0], ["La", "4g", 0, 0.3306, 0], ["U", "2d", 0, 0.5, 0.5], ["Zr", "4h", 0, 0.1664, 0.5], ["N", "4i", 0.2351, 0, 0.6986], ["N", "8j", 0.232, 0.3342, 0.6996]], "relaxed_in": "r²SCAN", "before_relaxation": {"source": "a calculated one from the Alexandria database", "space_group": "C2/m", "cell": {"a": 5.952, "b": 10.307, "c": 6.245, "beta": 108.41}, "sites": [["La", "2a", 0, 0, 0], ["La", "4g", 0, 0.3304, 0], ["U", "2d", 0, 0.5, 0.5], ["Zr", "4h", 0, 0.1663, 0.5], ["N", "4i", 0.241, 0, 0.701], ["N", "8j", 0.2301, 0.337, 0.7019]]}}, "notes_on_the_results": {"notes": ["Through its 6 N, each La shares edges with 6 La, 2 U and 4 Zr, and corners with 2 U and 4 Zr. Through its 6 N, U shares edges with 6 La and 6 Zr, and corners with 6 La. Through its 6 N, Zr shares edges with 6 La, 3 U and 3 Zr, and corners with 6 La.", "The formation energy is relative to double hcp La, α-U, ω-Zr (lower in r²SCAN than its usual form) and N₂ molecules.", "The ZrN in the mixture lies 16 meV per atom below a measured form, which is in space group Fm-3m (COD 1538058)."]}, "run_times": {"relaxation_and_ground_state": ["The learned potential PET-OMat, first guess at the structure, which DFT may not use (12 atoms): 8 s on 4 vCPUs (Intel Xeon).", "r²SCAN single point, 2 runs (12 atoms): 17 s (60 k-points, spin-polarised) and 28 s (192 k-points, light settings) on 4 vCPUs (Intel Xeon).", "r²SCAN single point, 10 runs (spin-polarised): from 6 s (12 atoms, 192 k-points, light settings) to 1.8 min (24 atoms, 288 k-points) on 16 vCPUs, summing to 4.7 min.", "r²SCAN relaxation, 4 runs (spin-polarised): from 81 s (12 atoms, 576 k-points, 4 steps) to 30 min (24 atoms, 288 k-points, 5 steps) on 16 vCPUs, summing to 36 min.", "r²SCAN single point with band energies (24 atoms, 288 k-points, bands at 352 k-points, spin-polarised): 2.9 min on 16 vCPUs (Intel Xeon).", "r²SCAN single point with density of states (24 atoms, 60 k-points, 480-point k-mesh for the density of states, spin-polarised): 27 s on 16 vCPUs (AMD EPYC).", "r²SCAN+SOC single point with density of states (24 atoms, 60 k-points, 480-point k-mesh for the density of states): 2.4 min on 16 vCPUs (AMD EPYC).", "Together these used 12 vCPU-hours."]}}